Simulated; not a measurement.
{"formula": "CaNiPaS4", "space_group": "P2_1/m", "property": "band gap", "method": {"name": "HSE06, without phonons or spin–orbit coupling, but for the values that name the coupling", "program": "dft", "known_error": "In our tests HSE06 closed several narrow gaps, of up to 0.3 eV, and an optical one of 0.75 eV. A zero can also be false where the real crystal has a lower symmetry."}, "notes": ["The calculation keeps the crystal's symmetry, so it could miss a gap that needs orbitals or charges to order, or atoms to pair.", "The remaining notes are on the crystal's structure and ground state.", "Few compounds of Pa have been made, so a missing competing phase is likelier than usual.", "r²SCAN puts the filled 5f levels of protactinium too high and the empty ones too low, which can close a gap."], "structure": {"cell": {"a": 6.374, "b": 5.793, "c": 7.829, "beta": 106.37}, "sites": [["Ca", "2e", 0.2374, 0.25, 0.4396], ["Ni", "2e", 0.7361, 0.25, 0.8322], ["Pa", "2e", 0.2456, 0.25, 0.9381], ["S", "2e", 0.9327, 0.25, 0.1058], ["S", "2e", 0.9336, 0.25, 0.6341], ["S", "4f", 0.4866, 0.5112, 0.7621]], "relaxed_in": "r²SCAN", "starting_structure": "a calculated one from the Alexandria database"}, "values": {"band_gap_eV": 0.0, "band_gap_with_spin_orbit_eV": 0.0}, "ground_state": {"method": "r²SCAN", "program": "dft", "energy_above_hull_meV_per_atom": 66, "band_gap_eV": 0.0, "band_gap_with_spin_orbit_eV": 0.0, "magnetic_order": "none"}, "notes_on_the_results": {"notes": ["When HSE06 is made self-consistent with spin–orbit coupling, there is still no gap."]}, "run_times": {"this_property": ["HSE06 single point with band energies (14 atoms, 80 k-points, bands at 9 k-points): 3.4 min on 16 vCPUs (AMD EPYC).", "HSE06 single point (14 atoms, 80 k-points): 4.1 min on 16 vCPUs (Intel Xeon).", "r²SCAN+SOC single point with band energies (14 atoms, 96 k-points, with a search for the band edges over many further k-points): 86 s on 16 vCPUs (Intel Xeon).", "HSE06+SOC single point with band energies (14 atoms, 80 k-points, bands at 2 k-points): 58 min on 32 vCPUs (Intel Xeon).", "Together these used 33 vCPU-hours."]}}